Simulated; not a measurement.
{"formula": "RaSrMgWO6", "space_group": "F-43m", "property": "refractive index and optical absorption", "method": {"name": "r²SCAN by independent particles, moved to HSE06's gap, without excitons, local fields, phonons or spin–orbit coupling", "program": "dft", "known_error": "In our tests on 54 crystals with direct gaps over 1.2 eV, it missed the refractive index measured below the gap by 3% on average, while Abbe numbers were about a quarter too high, and absorption near the edge was often only half the measured."}, "notes": ["If p, d or f levels of W form a band edge, spin–orbit coupling mixes them, which can brighten a weak or forbidden transition, though not one that parity forbids.", "The onsets share the error of HSE06's gap. In our tests on 35 oxides of early transition metals to which it gave over 4 eV, HSE06's gap was always wider than the measured one, mostly an edge of absorption, by 1.0 eV on average.", "The remaining notes are on the crystal's structure and ground state.", "Nearly all the compounds of Ra from which the hull is built are copies of like elements' compounds, so a missing competing phase is likelier than usual.", "In a wide-gap oxide of Ti, V, Nb, Ta, Mo or W, the gap in r²SCAN is typically 0 to 15% below the measured edge of absorption, by our tests."], "structure": {"cell": {"a": 8.089}, "sites": [["Ra", "4a", 0, 0, 0], ["Sr", "4b", 0.5, 0.5, 0.5], ["Mg", "4c", 0.25, 0.25, 0.25], ["W", "4d", 0.75, 0.75, 0.75], ["O", "24g", 0.5115, 0.25, 0.25]], "relaxed_in": "r²SCAN", "starting_structure": "a guess, made by putting other elements into another crystal's structure, with its cell estimated from like compounds, by learned potentials and a fit to DFT's volumes"}, "values": {"refractive_index_at_long_wavelengths": 2.07, "electronic_permittivity": 4.3, "refractive_index_at_589_nm": 2.13, "abbe_number": 27, "onset_of_direct_absorption_at_1_per_μm_eV": 4.63, "onset_above_band_gap_eV": 0.29, "onset_of_direct_absorption_at_10_per_μm_eV": 4.92, "direct_absorption_at_589_nm_per_μm": 0, "efficiency_of_an_ideal_solar_cell_0.5_μm_thick_by_direct_absorption_percent": 0.0}, "ground_state": {"method": "r²SCAN", "program": "dft", "energy_above_hull_meV_per_atom": 23, "magnetic_order": "none"}, "notes_on_the_results": {"notes": ["Every transition is moved up by 1.01 eV, which makes the least direct gap 4.39 eV, as in HSE06. The band gap in HSE06 is 4.34 eV, and without phonons nothing is absorbed between the two.", "The transition across r²SCAN's least direct gap, at X, is forbidden or nearly so: its Kane energy 2|p|²/m is under 0.01 eV. The first transition at that point whose mean Kane energy is 1 eV or more lies 0.75 eV higher.", "Up to 11 eV, the mean ε₂, smoothed by 0.1 eV, has peaks of 8.2 at 5.9 eV and 4.3 at 9.7 eV."]}, "run_times": {"this_property": ["HSE06 single point (10 atoms, 4×4×4 k-mesh): 15 s on 16 vCPUs (Intel Xeon).", "r²SCAN single point with independent-particle optics, 2 runs (10 atoms, 5×5×5 k-mesh): 12 s (1 k-point for the optics, 32 empty bands) and 65 s (45 empty bands, k·p interpolation between the k-points) on 4 vCPUs (Intel Xeon).", "Together these used 9.1 vCPU-minutes."]}}